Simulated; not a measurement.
{"formula": "Ca2AcSnN", "space_group": "P4/mmm", "property": "band gap", "method": {"name": "HSE06, without phonons or spin–orbit coupling, but for the values that name the coupling", "program": "dft", "known_error": "In our tests HSE06 closed several narrow gaps, of up to 0.3 eV, and an optical one of 0.75 eV. A zero can also be false where the real crystal has a lower symmetry."}, "notes": ["The calculation keeps the crystal's symmetry, so it could miss a gap that needs orbitals or charges to order, or atoms to pair."], "caution": "The crystal's structure or ground state is in some doubt; see the notes after the results.", "structure": {"cell": {"a": 4.954, "c": 5.228}, "sites": [["Ca", "2e", 0, 0.5, 0.5], ["Ac", "1a", 0, 0, 0], ["Sn", "1c", 0.5, 0.5, 0], ["N", "1b", 0, 0, 0.5]], "relaxed_in": "r²SCAN+rVV10", "starting_structure": "a calculated one from the Alexandria database"}, "values": {"band_gap_eV": 0.0, "band_gap_with_spin_orbit_eV": 0.0}, "ground_state": {"method": "r²SCAN+rVV10", "program": "dft", "energy_above_hull_meV_per_atom": 0, "band_gap_eV": 0.0, "band_gap_with_spin_orbit_eV": 0.0, "magnetic_order": "none"}, "notes_on_the_results": {"notes": ["The valence and conduction bands overlap, by at least 0.42 eV.", "When HSE06 is made self-consistent with spin–orbit coupling, any gap is still under 0.05 eV.", "The remaining notes are on the crystal's structure and ground state.", "The ground state's bands, in r²SCAN+rVV10, touch or overlap only slightly, and that functional can close a real gap."]}, "run_times": {"this_property": ["HSE06 single point with band energies (5 atoms, 108 k-points, bands at 4 k-points): 25 s on 16 vCPUs (Intel Xeon).", "HSE06+SOC single point with band energies (5 atoms, 108 k-points, bands at 1 k-point): 6.2 min on 32 vCPUs (Intel Xeon).", "Together these used 3.4 vCPU-hours."]}}